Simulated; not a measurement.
{"formula": "Y4C2BiSb", "space_group": "P-6m2", "property": "Bader charges", "method": {"name": "r²SCAN, with Bader's analysis of the density", "program": "our DFT code", "known_error": "In our tests on over 100 crystals, our DFT code's and VASP's mean charges of an element differed by 0.01 e in the median, and by about 0.3 e at most, in perchlorates, where our DFT code's match a calculation with all the electrons."}, "notes": ["A Bader charge is not an oxidation state: in a salt it's usually smaller, and in an alloy it also counts how the atoms share the space.", "Our own script averages the atoms' charges, and gives any maximum of the density on a bond between two like atoms of a non-metal or metalloid to those atoms.", "Electrons between the atoms, as in an electride, count as an atom's unless the density has a maximum there.", "The values leave out spin–orbit coupling."], "values": {"mean_charges_e": {"Y": 1.73, "C": -2.32, "Bi": -1.06, "Sb": -1.21}, "mean_basin_volumes_Å3": {"Y": 15.6, "C": 21.1, "Bi": 38.6, "Sb": 36.5}}, "structure": {"cell": {"a": 3.696, "c": 15.194}, "sites": [["Y", "2g", 0, 0, 0.3426], ["Y", "2h", "1/3", "2/3", 0.1684], ["C", "2i", "2/3", "1/3", 0.2535], ["Bi", "1a", 0, 0, 0], ["Sb", "1d", "1/3", "2/3", 0.5]], "relaxed_in": "r²SCAN", "starting_structure": "a calculated one from the Open Quantum Materials Database"}, "ground_state": {"method": "r²SCAN", "program": "our DFT code", "energy_above_hull_meV_per_atom": 94, "magnetic_order": "none"}, "run_times": {"this_property": ["Our DFT code, r²SCAN single point with Bader charges (8 atoms, 676 k-points): 21 s on 4 vCPUs (AMD EPYC)."]}}